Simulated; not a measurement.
{"formula": "Ca2In8Bi", "space_group": "P4/mmm", "property": "orbital make-up of the electronic states", "method": {"name": "r²SCAN, with Löwdin's projections of the states", "program": "our DFT code", "known_error": "In our tests on 61 crystals, our DFT code and VASP agreed within 0.05 eV on a centre and 1 point on a share nine times in ten, but another choice of orbitals often changes a share by 10 to 60% of itself, and typically moves a centre by 0.1 eV, or by 0.3 for an early metal's d and 0.7 for a metal's p."}, "notes": ["Our DFT code projects the states on free atoms' orbitals, made orthogonal by Löwdin's method, and our own script averages over energy, so counts and shares are approximate.", "A shell's centre is the mean energy of the middle 80% of its filled states, over all its element's atoms, and its marks are the means around their 10% and 90% points. Its count includes its share of the bonds, so a formally empty shell has one too.", "Energies are from the Fermi level, and states are counted down to −17 eV. A shell may have gaps between its marks, so its centre is a mean and needn't be a level. Weight in a distant band can pull a mark far out, and the centre too.", "Densities of states are of both spins, and are converged to about 5%, except beside narrow peaks and in dips. Those at the Fermi level are averaged over about 0.1 eV, so beside a steep edge they take in its tail.", "The rest of the states lies in shells that aren't named, such as most elements' outer s, or in no orbital, as between the atoms. Most metals' empty p shells aren't projected on, so their neighbours' counts and shares take in part of that weight.", "The empty d shell of Ca is projected on for the shares, and not for the counts.", "The d shell of Ca is wide enough to take in part of the neighbours' states, so its weight at the Fermi level can be too high.", "These states are calculated without spin–orbit coupling, which would split Bi 6p and In 5p."], "values": {"filled_shells": {"In 5s": {"electrons_per_atom": 1.3, "centre_eV": -5.04, "lower_mark_eV": -7.9, "upper_mark_eV": -1.4}, "In 5p": {"electrons_per_atom": 2.0, "centre_eV": -2.88, "lower_mark_eV": -7.3, "upper_mark_eV": -0.5}, "Bi 6s": {"electrons_per_atom": 1.8, "centre_eV": -10.72, "lower_mark_eV": -11.7, "upper_mark_eV": -3.8}, "Bi 6p": {"electrons_per_atom": 3.0, "centre_eV": -2.96, "lower_mark_eV": -6.3, "upper_mark_eV": -0.9}}, "states_at_the_fermi_level_per_eV_per_atom": 0.49, "mean_states_per_eV_per_atom_in_ranges_from_the_fermi_level": {"−1.5 to 0 eV": 0.46, "−0.3 to 0 eV": 0.46, "0 to 0.3 eV": 0.46, "0 to 1.5 eV": 0.48}, "shares_at_the_fermi_level_percent": {"In 5p": 56, "In 5s": 18, "Ca 3d": 16, "Bi 6p": 7, "Bi 6s": 1, "the rest": 3}, "states_at_the_fermi_level_per_eV_per_atom_of_its_element": {"Ca 3d": 0.42, "In 5s": 0.12, "In 5p": 0.37, "Bi 6s": 0.053, "Bi 6p": 0.36}}, "structure": {"cell": {"a": 4.664, "c": 13.99}, "sites": [["Ca", "2g", 0, 0, 0.3324], ["In", "2e", 0, 0.5, 0.5], ["In", "2h", 0.5, 0.5, 0.3304], ["In", "4i", 0, 0.5, 0.1631], ["Bi", "1a", 0, 0, 0]], "relaxed_in": "r²SCAN", "starting_structure": "a calculated one from the Alexandria database"}, "ground_state": {"method": "r²SCAN", "program": "our DFT code", "energy_above_hull_meV_per_atom": 91, "magnetic_order": "none"}, "notes_on_the_results": {"notes": ["Within 1.5 eV of the Fermi level the density of states, per eV and atom and averaged over about 0.1 eV, is highest (0.57) at +0.75 eV. Within 1.5 eV of the Fermi level it is lowest (0.37) at −0.45 eV."]}, "run_times": {"this_property": ["Our DFT code, r²SCAN single point with density of states, 2 runs (11 atoms, 192 k-points, 980-point k-mesh for the density of states): 15 to 19 s each on 16 vCPUs (AMD EPYC).", "Of these, the runs added for the analysis of the shells (methods run: r²SCAN) used 5.1 vCPU-minutes.", "Of these, the runs added for the analysis of the Fermi level (methods run: r²SCAN) used 4.0 vCPU-minutes.", "A calculation may also rest on runs that weren't added for it."]}}